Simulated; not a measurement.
{"formula": "Sr5Bi3H", "space_group": "I4/mcm", "property": "refractive index and optical absorption", "method": {"name": "r²SCAN+rVV10 by independent particles, moved to HSE06's gap, without excitons, local fields, phonons or spin–orbit coupling", "program": "dft", "known_error": "In our tests on 54 crystals with direct gaps over 1.2 eV, it missed the refractive index measured below the gap by 3% on average, while Abbe numbers were about a quarter too high, and absorption near the edge was often only half the measured."}, "notes": ["If p, d or f levels of Bi form a band edge, spin–orbit coupling mixes them, which can brighten a weak or forbidden transition, though not one that parity forbids, and can shrink the spread between polarisations.", "The onsets share the error of HSE06's gap. In our tests on 56 compounds of Tl, Pb or Bi, HSE06 without spin–orbit coupling missed the measured gap by 0.5 eV on average, and was usually too wide.", "Coordinates of k are in the reciprocal axes of the conventional cell.", "The remaining notes are on the crystal's structure and ground state.", "Without spin–orbit coupling, the gap in r²SCAN+rVV10 of a compound of Pb, Bi or Po can be far wider than the real one, as it is in PbTe and Bi₂Te₃.", "With spin–orbit coupling a gap in r²SCAN+rVV10 is usually too narrow, so it needn't be nearer the real one than the gap without."], "caution": "Some of these results are doubtful; see the notes after them.", "structure": {"cell": {"a": 9.081, "c": 14.7}, "sites": [["Sr", "4c", 0, 0, 0], ["Sr", "16l", 0.1498, 0.6498, 0.1422], ["Bi", "4a", 0, 0, 0.25], ["Bi", "8h", 0.3454, 0.8454, 0], ["H", "4b", 0, 0.5, 0.25]], "relaxed_in": "r²SCAN+rVV10", "starting_structure": "a guess, made by putting other elements into another crystal's structure, and relaxing or resizing it with learned potentials"}, "values": {"refractive_index_at_long_wavelengths": 3.16, "electronic_permittivity": 9.99, "refractive_index_at_589_nm": 3.86, "refractive_index_at_589_nm_by_polarisation": {"across c": 3.75, "along c": 4.09}, "birefringence_at_long_wavelengths": 0.063, "birefringence_at_589_nm": 0.346, "abbe_number": null, "onset_of_direct_absorption_at_1_per_μm_eV": 1.41, "onset_above_band_gap_eV": 0.53, "onset_of_direct_absorption_at_10_per_μm_eV": 1.65, "direct_absorption_at_589_nm_per_μm": 18, "efficiency_of_an_ideal_solar_cell_0.5_μm_thick_by_direct_absorption_percent": 17.7}, "ground_state": {"method": "r²SCAN+rVV10", "program": "dft", "energy_above_hull_meV_per_atom": 0, "magnetic_order": "none"}, "notes_on_the_results": {"notes": ["Every transition is moved up by 0.16 eV, which makes the least direct gap 1.30 eV, as in HSE06. The band gap in HSE06 is 0.88 eV, and without phonons nothing is absorbed between the two.", "The transition across r²SCAN+rVV10's least direct gap, at a point near k = (0.3, 0.3, 0), is weak: its Kane energy 2|p|²/m is 0.04 eV, as a mean over polarisations (0.06 across c and 0.00 along c). The first transition at that point whose mean Kane energy is 1 eV or more lies 0.73 eV higher.", "Some polarisation reaches 1 per μm at 1.40 eV, and at 1.53 eV all of them do, a spread of 0.12 eV. By axis, it is first reached at 1.40 eV across c and 1.53 eV along c.", "Up to 8 eV, the mean ε₂, smoothed by 0.1 eV, has a peak of 15 at 2.7 eV.", "Light of 589 nm lies above the direct gap, so the index there is the real part of a complex one, which we haven't tested and which can change fast with the wavelength. The mean index rises by 0.1946 from 656 to 486 nm, for an Abbe number of 14.7, which doesn't count, since the crystal absorbs at or near those wavelengths.", "Sunlight (AM1.5G) offers 52.1 mA/cm² above the band gap of 0.88 eV, of which a film 500 nm thick on a mirror, with no reflection at its front, absorbs 33.0 by direct transitions. With only the radiative loss of a perfect absorber with that gap, a film's efficiency would be 17.7%. With so indirect a gap a real film also absorbs with a phonon's help, as silicon does, and could be far more efficient.", "Spin–orbit coupling, which is left out, narrows the least direct gap by 0.43 eV, and may move the onsets by as much. A solar cell's efficiency could be far from this one."]}, "run_times": {"this_property": ["HSE06 single point with band energies (18 atoms, 3×3×3 k-mesh, bands at 6 k-points): 54 s on 16 vCPUs (Intel Xeon).", "r²SCAN+rVV10 single point with independent-particle optics (18 atoms, 75 k-points, 250 bands, k·p interpolation between the k-points): 64 s on 4 vCPUs (AMD EPYC).", "r²SCAN+rVV10 single point with independent-particle optics (18 atoms, 75 k-points, 1 k-point for the optics, 80 empty bands): 32 s on 16 vCPUs (Intel Xeon).", "Together these used 27 vCPU-minutes."]}}